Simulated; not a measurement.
{"step": "Si–O + H₂ → Si–H + H–O", "site": "one of the stack's own Si–O bonds", "place": "0.8 Å into the amorphous SiO₂ from interface 1, strained Si₀.₅Ge₀.₅(001) under SiO₂", "stack": "SiO₂ on strained Si₀.₅Ge₀.₅(001)", "series": ["the reactions of one bond (at Si131–O190, one of the stack's own Si–O bonds) in a stack of SiO₂ on strained Si₀.₅Ge₀.₅(001), by the reagent", "the step X–Y + H₂ → X–H + H–Y (X and Y are the bond's own atoms), at the bonds of one interface in a stack of SiO₂ on strained Si₀.₅Ge₀.₅(001), at interface 1, strained Si₀.₅Ge₀.₅(001) under SiO₂"], "model": "The clean cell has 208 atoms and is 10.9 × 10.9 Å in the plane. It repeats 18 Å of Si₀.₅Ge₀.₅ and 12 Å of amorphous SiO₂, with no vacuum. In the plane the Si₀.₅Ge₀.₅ has r²SCAN's lattice constant of Si (a = 5.444 Å). The alloy is ordered, but its atoms that bond to the film's anions are all Si, and so are those that bear H. Its band edges are those of a 16-atom cell, which in r²SCAN lay within 0.06 eV (about 10% of the gap) of the mean of six random 64-atom ones. The film is one small, fully bonded network of about 2.2 g/cm³, which stands in for the glass. The channel's atoms with one, two and three bonds to O number 2, 5 and 2 at interface 1, and 2, 5 and 0 at interface 2. The cell has the bonds of a model of SiO₂ on Si(001). That is one of 48 networks that were annealed by switching bonds under a model of springs, with six H atoms on chosen sorts of site. The learned potential PET-MAD relaxed the lowest, and r²SCAN chose among eight for a low energy, a clean gap, a small field in the channel and a usual density. The cell was aged until 47 anneals and pushes with PET-MAD proposed nothing that r²SCAN put 0.01 eV lower. r²SCAN then relaxed its atoms and its period. A real interface has many local structures, and this is only one. The disorder of so small a cell leaves a built-in field of about 0.5 V/nm in the film, in HSE06, which shifts its levels with depth.", "method": "Plane-wave PAW DFT in our DFT code, with waves that fade out about a cutoff of 510 eV and end at 561, the one k-point (¼, ¼, ¼) and 0.01 eV of Gaussian smearing. A model of springs sketched routes for this step, with its possible partners and the sides from which they meet. A learned potential followed those, and proposed 2 routes. The meta-GGA r²SCAN took a single point at each one's top, and relaxed the ends of each, with all atoms free in a fixed lattice. It ran a climbing-image nudged elastic band of five inner images on 1 of them. The screened hybrid HSE06 then relaxed that route's ends and band again. The values in the double range-separated hybrid HISS are single points on HSE06's structures. The values in r²SCAN+rVV10 and the GGA RPBE are single points on r²SCAN's structures. The periodic images of each stage's fitted dipole are removed by this study's own model of layered dielectrics. Every functional's start, top and end were solved with a search for lower electronic states. This is one step at one site of one model, and another mechanism can be lower. The energies have no vibrations, tunnelling or temperature.", "known_errors": "Against 10 measured activation energies of H₂'s reaction with dangling bonds and of the H's loss, with zero-point terms, HSE06 was 0.35 eV off on average (16% of their size). That missed our marks, but beat predicting no change between like cases. The others' mean misses were: HISS 0.36 eV (17%), r²SCAN 0.39 eV (18%). At the Si and Ge of a channel, its barriers counted from H₂ in the gas were on average 0.33 eV too low (21%), and its energies to free an H atom 0.48 eV too high (18%). Some of the measured barriers count from H₂ dissolved in the oxide, which could move that first error by 0.1 eV (6%) either way. Those are all in Si, SiGe, SiC or SiO₂, and no other material's, passivant's or step's energy was checked. In 162 cases drawn at random, a wider search from another seed found a top over 0.1 eV lower in r²SCAN for 11, by up to 1.05 eV (65% of its barrier). In 124 cases, VASP's r²SCAN barrier on the same structures differed by 0.01 eV on average (0.9%).", "conventions": "The reaction energy is the end's less the start's. Each is this route's own local minimum, with the reactants or the products side by side, and their lowest form can lie well under it. Atoms keep their numbers in the clean stack, but for added ones and the site's own H, which follow those, and z runs across the layers. Each near atom is given in one periodic image, so a bond may cross the cell's edge. An IAO charge is an atom's charge in our DFT code's intrinsic atomic orbitals.", "bonds_in_HSE06": {"broken": ["Si131–O190", "H209–H210"], "formed": ["Si131–H209", "O190–H210"]}, "barrier_eV": {"HSE06": 3.0, "HISS": 3.15, "r²SCAN": 3.06, "r²SCAN+rVV10": 3.06, "RPBE": 3.03}, "reverse_barrier_eV": {"HSE06": 0.72, "HISS": 0.8, "r²SCAN": 0.69, "r²SCAN+rVV10": 0.7, "RPBE": 0.64}, "reaction_energy_eV": {"HSE06": 2.27, "HISS": 2.35, "r²SCAN": 2.37, "r²SCAN+rVV10": 2.36, "RPBE": 2.39}, "eV over the neutral site alone and H₂ in the gas": {"start": {"HSE06": 0.03, "HISS": 0.01, "r²SCAN": -0.03, "r²SCAN+rVV10": -0.12, "RPBE": 0.15}, "top": {"HSE06": 3.02, "HISS": 3.16, "r²SCAN": 3.04, "r²SCAN+rVV10": 2.95, "RPBE": 3.18}, "end": {"HSE06": 2.3, "HISS": 2.36, "r²SCAN": 2.35, "r²SCAN+rVV10": 2.25, "RPBE": 2.54}}, "agreement_of_the_functionals": {"spread_of_the_barrier": "0.15 eV, or 5% of HSE06's barrier", "all_give_the_reaction_energy_one_sign": true}, "paths": {"HSE06": {"distance_along_it_angstrom": [0.0, 1.24, 3.79, 7.22, 9.09, 11.17, 13.56], "uncorrected_energy_eV": [0.0, 0.03, 0.2, 0.15, 0.43, 3.0, 2.27], "lengths_angstrom": {"Si131–O190": [1.61, 1.61, 1.61, 1.61, 1.61, 1.84, 2.77], "Si131–H209": [5.26, 4.7, 3.33, 3.6, 2.67, 1.6, 1.45], "O190–H210": [5.41, 5.18, 4.41, 2.89, 2.43, 1.08, 0.96], "H209–H210": [0.74, 0.74, 0.74, 0.74, 0.74, 1.2, 2.09]}}, "r²SCAN": {"distance_along_it_angstrom": [0.0, 2.14, 4.23, 6.38, 7.89, 9.91, 12.22], "uncorrected_energy_eV": [0.0, 0.04, 0.3, 0.23, 0.39, 3.06, 2.37], "lengths_angstrom": {"Si131–O190": [1.61, 1.61, 1.61, 1.61, 1.62, 1.86, 2.76], "Si131–H209": [5.19, 4.56, 3.75, 3.34, 2.81, 1.59, 1.45], "O190–H210": [5.36, 4.57, 3.53, 2.73, 2.37, 1.08, 0.97], "H209–H210": [0.74, 0.74, 0.74, 0.74, 0.74, 1.23, 2.09]}}}, "hydrogen's_vibrations_in_r²SCAN": {"moving_atoms_with_all_others_held": ["H209", "H210"], "harmonic_modes_per_cm": {"start": [84, 145, 181, 221, 323, 4406], "top": ["584i", 861, 1202, 1319, 1752, 2275], "end": [515, 726, 869, 1109, 2327, 3628], "H₂ in the gas": [4437]}, "zero_point_energy_to_add_eV": {"barrier": {"H": 0.127, "D": 0.09}, "top_over_H₂_in_the_gas": {"H": 0.18, "D": 0.13}, "reverse_barrier": {"H": -0.109, "D": -0.077}, "reaction_energy": {"H": 0.236, "D": 0.167}}}, "rates": {"about": "Estimates as (kT/h) exp(−barrier/kT), with any zero-point term above, and with no entropy or tunnelling. They are for atoms that already lie as at that end, so the supply of a reactant isn't in them. A barrier under 0.15 eV has none, nor has a path with no top between its ends, or an end that is held or that lies over a dip. The isotope ratio is from the harmonic partition functions of the modes above. An error of 0.1 eV is a factor of 18 at 125 °C, and of 6 at 400 °C.", "forward at 125 °C": {"log10_per_second": {"HSE06": -26.7, "HISS": -28.6, "r²SCAN": -27.4, "r²SCAN+rVV10": -27.4, "RPBE": -27.0}, "spread_in_decades": 1.9, "rate_over_that_with_D_for_every_moving_H": 1.1}, "forward at 400 °C": {"log10_per_second": {"HSE06": -10.3, "HISS": -11.4, "r²SCAN": -10.7, "r²SCAN+rVV10": -10.7, "RPBE": -10.5}, "spread_in_decades": 1.1, "rate_over_that_with_D_for_every_moving_H": 1.5}, "reverse at 125 °C": {"log10_per_second": {"HSE06": 5.2, "HISS": 4.2, "r²SCAN": 5.6, "r²SCAN+rVV10": 5.4, "RPBE": 6.2}, "spread_in_decades": 2.0, "rate_over_that_with_D_for_every_moving_H": 3.1}, "reverse at 400 °C": {"log10_per_second": {"HSE06": 8.6, "HISS": 8.0, "r²SCAN": 8.8, "r²SCAN+rVV10": 8.7, "RPBE": 9.2}, "spread_in_decades": 1.2, "rate_over_that_with_D_for_every_moving_H": 2.2}}, "electrons_in_HSE06": {"gap of Si₀.₅Ge₀.₅, eV": 0.74, "start": {"iao_charges": {"H209": 0.01, "H210": -0.01, "Si131": 1.83, "O190": -0.9}}, "top": {"iao_charges": {"H209": -0.24, "H210": 0.36, "Si131": 1.65, "O190": -0.8}}, "end": {"iao_charges": {"H209": -0.2, "H210": 0.4, "Si131": 1.58, "O190": -0.82}}}, "ends_in_HSE06": {"start": [{"atom": "H209", "bonds_angstrom": {"H210": 0.744}}, {"atom": "H210", "bonds_angstrom": {"H209": 0.744}}, {"atom": "Si131", "bonds_angstrom": {"O190": 1.61, "O204": 1.615, "O196": 1.623, "O191": 1.629}, "bond_angles_degrees": [106.8, 107.3, 109.0, 110.5, 111.4, 111.8]}, {"atom": "O190", "bonds_angstrom": {"Si131": 1.61, "Si99": 1.626}, "bond_angles_degrees": [148.8]}], "end": [{"atom": "H209", "bonds_angstrom": {"Si131": 1.45}}, {"atom": "H210", "bonds_angstrom": {"O190": 0.963}}, {"atom": "Si131", "bonds_angstrom": {"H209": 1.45, "O191": 1.607, "O204": 1.624, "O196": 1.63}, "bond_angles_degrees": [94.9, 106.2, 109.7, 112.5, 114.0, 119.8]}, {"atom": "O190", "bonds_angstrom": {"H210": 0.963, "Si99": 1.658}, "bond_angles_degrees": [115.8]}]}, "near_atoms_in_HSE06_angstrom": {"start": {"H210": [-2.14, -1.77, 3.75], "O190": [-0.28, 0.59, -0.76], "H209": [-2.66, -2.27, 3.91], "Si131": [-1.64, 1.06, -0.03], "Si99": [0.44, -0.04, -2.07], "O208": [1.68, -0.98, -1.56], "O204": [-1.22, 1.54, 1.45], "O191": [-2.68, -0.19, 0.02], "O166": [0.23, -1.64, 2.46], "O183": [1.67, 0.67, 2.55], "O196": [-2.28, 2.34, -0.79], "O200": [3.37, 0.93, 0.59], "H109": [-2.64, -2.6, -0.89], "Ge91": [-1.15, -1.23, -3.39], "Si117": [3.19, 1.07, 2.2], "Si134": [-1.33, 2.84, 2.41], "Si124": [0.42, -3.26, 2.61], "Si92": [1.41, 1.55, -3.49], "Si102": [-2.2, -3.0, -2.24], "O177": [-0.7, -3.99, 1.72], "Si105": [3.95, 1.95, -0.57], "Si125": [-4.26, -0.59, 0.2], "Si100": [2.59, 2.99, -2.1], "O147": [-0.04, 0.09, 4.47], "H106": [1.68, 3.94, -1.42], "Si104": [-2.85, 3.14, -2.11], "O114": [0.2, -3.8, 4.11], "O176": [-2.24, 1.15, 5.32], "Si137": [-5.25, -0.49, 3.23], "O153": [-4.54, 0.35, 4.42], "O193": [-5.31, -2.05, 3.69], "O194": [-3.54, -0.78, 6.59]}, "top, those over 0.1 Å from the start": {"H210": [0.0, 0.0, 0.0], "O190": [-0.04, 0.69, -0.83], "H209": [-0.82, -0.33, 0.82], "Si131": [-1.59, 0.9, 0.14], "Si99": [0.54, -0.02, -2.25], "O204": [-1.29, 1.74, 1.5], "O191": [-2.84, -0.15, -0.1], "O196": [-2.14, 2.19, -0.82], "Si134": [-1.36, 2.97, 2.51], "Si92": [1.49, 1.58, -3.61], "O177": [-0.76, -3.89, 1.74], "Si125": [-4.36, -0.6, 0.16], "H106": [1.63, 3.96, -1.52], "Si104": [-2.78, 3.03, -2.04]}, "end, those over 0.1 Å from the start": {"H210": [0.97, 0.88, 0.01], "O190": [0.79, 1.25, -0.86], "H209": [-0.84, -0.08, -0.37], "Si131": [-1.79, 0.91, 0.09], "Si99": [0.8, 0.17, -2.12], "O208": [1.84, -0.99, -1.62], "O191": [-3.0, -0.13, 0.26], "O166": [0.13, -1.63, 2.45], "O183": [1.56, 0.66, 2.49], "O196": [-2.18, 2.17, -0.86], "Ge91": [-1.01, -1.07, -3.24], "Si117": [3.1, 1.1, 2.23], "Si124": [0.32, -3.25, 2.63], "Si92": [1.62, 1.63, -3.69], "Si102": [-2.12, -2.89, -2.18], "O177": [-0.81, -3.98, 1.76], "Si125": [-4.53, -0.63, 0.25], "Si100": [2.66, 3.03, -2.16], "H106": [1.69, 4.0, -1.59], "Si104": [-2.78, 3.05, -2.11], "O114": [0.06, -3.75, 4.14], "Si137": [-5.45, -0.5, 3.3], "O193": [-5.47, -2.06, 3.74]}}, "run_times": ["r²SCAN relaxation in our DFT code (208 atoms): 57 s on 16 vCPUs (AMD EPYC).", "r²SCAN single point with a search for lower states in our DFT code, 4 runs (208 to 210 atoms): 113 to 457 s each on 16 vCPUs (AMD EPYC, Intel Xeon, Intel Xeon 6975P-C).", "sketches of the reaction's routes from a model of springs: 4 s on 2 vCPUs (AMD EPYC).", "searches for saddles and their ends with a learned potential, and not DFT (210 atoms): 25 s on one shared H100.", "r²SCAN single point in our DFT code, 2 runs (210 atoms): 66 to 120 s each on 16 vCPUs (Intel Xeon).", "r²SCAN relaxation of a reaction's end in our DFT code, 4 runs (210 atoms): 89 to 154 s each on 16 vCPUs (AMD EPYC).", "r²SCAN elastic band in our DFT code (210 atoms): 930 s on 16 vCPUs (AMD EPYC).", "HSE06 relaxation in our DFT code (208 atoms): 292 s on 16 vCPUs (AMD EPYC).", "HSE06 single point with a search for lower states in our DFT code (208 atoms): 31 s on one H200.", "HSE06 relaxation of a reaction's end in our DFT code, 2 runs (210 atoms): 312 to 938 s each on 16 vCPUs (AMD EPYC, Intel Xeon).", "HSE06 elastic band in our DFT code (210 atoms): 2,913 s on 32 vCPUs (AMD EPYC).", "HSE06 single point with a search for lower states in our DFT code, 3 runs (210 atoms): 613 to 1,340 s each on 32 vCPUs (AMD EPYC, Intel Xeon).", "HISS single point with a search for lower states in our DFT code, 3 runs (210 atoms): 507 to 607 s each on 32 vCPUs (AMD EPYC).", "HISS single point with a search for lower states in our DFT code (208 atoms): 64 s on one H100.", "RPBE single point with a search for lower states in our DFT code, 4 runs (208 to 210 atoms): 80 to 155 s each on 16 vCPUs (AMD EPYC, Intel Xeon, Intel Xeon 6975P-C).", "r²SCAN+rVV10 single point with a search for lower states in our DFT code, 4 runs (208 to 210 atoms): 91 to 179 s each on 16 vCPUs (AMD EPYC, AMD EPYC 9755, Intel Xeon 6975P-C).", "r²SCAN displacements of hydrogen in our DFT code, 3 runs (210 atoms): 239 to 524 s each on 16 vCPUs (AMD EPYC, Intel Xeon)."]}